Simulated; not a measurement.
{"formula": "La3PtSb", "space_group": "Pnma", "property": "orbital make-up of the electronic states", "method": {"name": "r²SCAN+rVV10, with Löwdin's projections of the states", "program": "our DFT code", "known_error": "In our tests on 61 crystals, our DFT code and VASP agreed within 0.05 eV on a centre and 1 point on a share nine times in ten, but another choice of orbitals often changes a share by 10 to 60% of itself, and typically moves a centre by 0.1 eV, or by 0.3 for an early metal's d and 0.7 for a metal's p."}, "notes": ["Our DFT code projects the states on free atoms' orbitals, made orthogonal by Löwdin's method, and our own script averages over energy, so counts and shares are approximate.", "A shell's centre is the mean energy of the middle 80% of its filled states, over all its element's atoms, and its marks are the means around their 10% and 90% points. Its count includes its share of the bonds, so a formally empty shell has one too.", "Energies are from the Fermi level, and states are counted down to −12 eV, or −17 for La 5d, Sb 5s and Sb 5p. A shell may have gaps between its marks, so its centre is a mean and needn't be a level. Weight in a distant band can pull a mark far out, and the centre too.", "Densities of states are of both spins, and are converged to about 5%, except beside narrow peaks and in dips. Those at the Fermi level are averaged over about 0.1 eV, so beside a steep edge they take in its tail.", "The rest of the states lies in shells that aren't named, such as most elements' outer s, or in no orbital, as between the atoms. Most metals' empty p shells aren't projected on, so their neighbours' counts and shares take in part of that weight.", "The d shell of La is wide enough to take in part of the neighbours' states, so its weight in the filled states and at the Fermi level can be too high.", "The f shell of La is empty in the free atom, so its count is mixed in from other states, and its weight in the filled states and at the Fermi level depends much on the projection.", "These states are calculated without spin–orbit coupling, which would split Pt 5d and Sb 5p."], "structure": {"cell": {"a": 8.239, "b": 4.48, "c": 17.008}, "sites": [["La", "4c", 0.0164, 0.25, 0.0976], ["La", "4c", 0.1543, 0.25, 0.709], ["La", "4c", 0.3577, 0.25, 0.945], ["Pt", "4c", 0.2648, 0.25, 0.541], ["Sb", "4c", 0.1389, 0.25, 0.2982]], "relaxed_in": "r²SCAN+rVV10", "starting_structure": "a calculated one from the Alexandria database"}, "values": {"filled_shells": {"La 5d": {"electrons_per_atom": 2.1, "centre_eV": -2.08, "lower_mark_eV": -4.8, "upper_mark_eV": -0.2}, "La 4f": {"electrons_per_atom": 0.2, "centre_eV": -2.14, "lower_mark_eV": -3.9, "upper_mark_eV": -0.2}, "Pt 5d": {"electrons_per_atom": 8.8, "centre_eV": -3.72, "lower_mark_eV": -4.0, "upper_mark_eV": -3.4}, "Sb 5s": {"electrons_per_atom": 1.5, "centre_eV": -9.28, "lower_mark_eV": -9.5, "upper_mark_eV": -8.7}, "Sb 5p": {"electrons_per_atom": 3.7, "centre_eV": -2.49, "lower_mark_eV": -3.5, "upper_mark_eV": -1.6}}, "states_at_the_fermi_level_per_eV_per_atom": 0.68, "mean_states_per_eV_per_atom_in_ranges_from_the_fermi_level": {"−1.5 to 0 eV": 0.54, "−0.3 to 0 eV": 0.84, "0 to 0.3 eV": 0.97, "0 to 1.5 eV": 1.19}, "shares_at_the_fermi_level_percent": {"La 5d": 74, "La 4f": 7, "Sb 5p": 3, "Pt 5d": 3, "the rest": 14}, "states_at_the_fermi_level_per_eV_per_atom_of_its_element": {"La 5d": 0.83, "La 4f": 0.08, "Pt 5d": 0.087, "Sb 5s": 0.013, "Sb 5p": 0.09}}, "ground_state": {"method": "r²SCAN+rVV10", "program": "our DFT code", "energy_above_hull_meV_per_atom": 40, "magnetic_order": "none"}, "notes_on_the_results": {"notes": ["Within 1.5 eV of the Fermi level the density of states, per eV and atom and averaged over about 0.1 eV, is highest (1.98) at the upper end of that range. Within 1.5 eV of the Fermi level it is lowest (0.099) at −1.40 eV."]}, "run_times": {"this_property": ["Our DFT code, r²SCAN+rVV10 single point with density of states (20 atoms, 120 k-points, 480-point k-mesh for the density of states): 3.4 min on 16 vCPUs (Intel Xeon)."]}}